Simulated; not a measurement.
{"formula": "NbCoB4", "space_group": "P6/mmm", "property": "plasma frequency and Fermi velocity", "method": {"name": "r²SCAN", "program": "The DFT code and BoltzTraP2 26.3.1", "known_error": "In our tests on 28 metals, its plasma frequencies missed the measured ones by 13% in the median and were mostly too high, most of all in the magnets Fe and FeSn, at 1.7 and 2.6 times the measured."}, "notes": ["BoltzTraP2 interpolated the bands from 819 irreducible k-points. The sums over the Fermi surface are at 300 K, without spin–orbit coupling. The plasma frequency is Drude's, unscreened. All electrons are taken to have one mean free path λ, which isn't calculated. Correlations that make electrons heavier are left out.", "The remaining notes are on the crystal's structure and ground state.", "r²SCAN puts the magnetic metals Cr, Fe and Co too low in energy beside many of their compounds, so one that has been made can seem unstable, most of all where that element is among its competing phases."], "values": {"plasma_frequency_eV": 3.51, "rms_fermi_velocity_1e5_m_per_s": 4.21, "resistivity_times_mean_free_path_1e-16_ohm_m2": 18.1, "lowest_plasma_frequency_eV": 2.91, "highest_plasma_frequency_eV": 4.46, "resistivity_times_mean_free_path_along_best_axis_1e-16_ohm_m2": 11.7, "resistivity_times_mean_free_path_along_worst_axis_1e-16_ohm_m2": 24.8}, "structure": {"cell": {"a": 3.069, "c": 5.991}, "sites": [["Nb", "1a", 0, 0, 0], ["Co", "1b", 0, 0, 0.5], ["B", "4h", "1/3", "2/3", 0.2755]], "relaxed_in": "r²SCAN", "starting_structure": "a calculated one from the Open Quantum Materials Database"}, "ground_state": {"method": "r²SCAN", "program": "dft", "energy_above_hull_meV_per_atom": 123, "magnetic_order": "none"}, "notes_on_the_results": {"notes": ["The plasma frequency is 2.91 eV in the ab plane and 4.46 along c, with a root mean square of 3.51. On their own k-mesh, these sums have 0.22 states per eV and atom at the Fermi level.", "The resistivity times λ is 24.8 × 10⁻¹⁶ Ω m² in the ab plane and 11.7 along c, with a harmonic mean of 18.1."]}, "run_times": {"this_property": ["r²SCAN single point with band energies, 4 runs (6 atoms, 1,183 k-points): from 10 s (bands at 288 k-points) to 15 s (bands at 320 k-points) on 4 vCPUs (Intel Xeon), summing to 48 s.", "r²SCAN single point with band energies (6 atoms, 1,183 k-points, bands at 819 k-points): 11 s on 16 vCPUs (Intel Xeon).", "BoltzTraP2, band interpolation and Boltzmann transport, 3 runs (6 atoms, 5 bands): from 7 s (135 irreducible k-points) to 11 s (819 irreducible k-points) on 4 vCPUs (AMD EPYC), summing to 25 s.", "Together these used 7.8 vCPU-minutes."]}}